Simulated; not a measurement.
{"material": "amorphous HfAl₂O₅", "defect": "Zr in place of Al", "method": "These results are calculated by density functional theory, in the hybrid HSE06 unless a key names another functional. The film is modelled by 6 periodic cells, with no surface, which were chosen from 8 for a low energy and a wide gap. First the learned potential PET-MAD-S 1.6 quenched them from the melt at about 70 K/ps, with springs to keep hot anions from pairing. r²SCAN then aged each by keeping whichever of over 100 local disturbances lowered it, and r²SCAN+rVV10 relaxed it to zero stress. Plain r²SCAN then relaxed its atoms once more. Each site is a random Al atom of a cell. The film only relaxes about the defect, and isn't melted or annealed with it, so an impurity that was there during growth may be bonded otherwise. Our plane-wave PAW DFT code relaxed each charge at fixed volume and spin, first in r²SCAN (500 eV) from distorted starts and from the neighbouring charges' structures, and then in HSE06 (450 eV) from the best of those, at the k-point (¼, ¼, ¼), with Γ too for the band edges. Spin–orbit coupling and zero-point motion are left out. Charged cells have Kumagai and Oba's correction, and vertical levels that of Gake et al., both in our own code, with the film's dielectric constants from perturbation theory in r²SCAN, at Γ in one to three of its cells.", "known_error": "In our tests, mostly on vacancies, H and main-group guests in oxides and nitrides, a site's thermodynamic level in HSE06 moved by 0.05 eV in VASP at the same structures (root mean square), by 0.2 in a cell four times as large, and by 0.2 with 60% more starts, which moved a mean of six sites by 0.1. Most hardly moved, and a few by 1 eV or more. Those starts moved HSE06's vertical levels by 0.4 eV, and formation energies in both HSE06 and r²SCAN by 0.2, apart from two sites in Si₃N₄. Where we compared them, HSE06's gaps of such cells lay from about 1.5 eV under measured ones (SiO₂ and AlN) to about 1 over (Nb₂O₅), so whether a level near an edge is in a real film's gap isn't settled.", "check_against_measurements": "In HSE06, eleven vertical levels in amorphous oxides were 0.9 eV from measured absorption, photoemission and detrapping energies (root mean square), which misses our bar of 0.6, though an absorption also has the attraction that these leave out. The error in a change was 1.2 eV, against 2.1 for predicting none. HSE06's thermodynamic levels in two silicate glasses failed against redox potentials in melts: under 80% of pairs were in order, and changes were worse than predicting none. A melt compensates each charge and these cells don't, and the errors follow the defect's charge, by about 1 eV for each unit.", "definitions": "A level is the Fermi level at which two relaxed charges are equal in energy, whatever barrier lies between them. A vertical level keeps the atoms of its first charge, and has no attraction between electron and hole. Each method's edges are its own highest filled and lowest empty levels of the same cell with nothing added. They can be tail states, and they and the film's own traps can lie on the miscoordinated atoms that a fast quench leaves. U is the level at which a charge gains an electron less that at which it loses one. It is given only at sites where every carrier is on or beside the defect, and the spin on the Zr changes in both steps with no bond between anions made or broken, so its mean needn't be the difference of the mean levels. A carrier counts as spread if under about half of it lies in a sphere of 15 atoms' volume. So small a cell can't hold a shallow, hydrogen-like state. A state with no unpaired electron is spin-restricted. Each method has its own state of each charge, which is the lowest that it found, except that one with a spread carrier has to be 0.7 eV lower to count, and one with a carrier trapped elsewhere 0.5 eV. Charges that weren't tried can be lower, as the film itself can trap further carriers. A bond is any contact within 0.45 Å of the covalent radii's sum that no third atom bridges at over 80°. Formation energies have the Fermi level at the method's own valence edge, and exchange atoms with ω-Zr and fcc Al. They leave out what the glass itself gained, where undoing the defect shows a gain. If the Zr held all the change, its formal valence would be the charge plus 3. An atom's spin or share is that in its Voronoi cell.", "charges_tried": ["+1", "0", "−1"], "site": "3 of 6", "place_angstrom": [3.59, 10.35, 6.35], "bonds_of_the_Al_that_was_there_in_r2scan": "O at 1.74, O at 1.74, O at 1.75, O at 1.80 Å", "the_host_cells_atoms_by_number_of_bonds_in_r2scan": {"Al": {"4": 9, "5": 15, "6": 4}, "Hf": {"6": 4, "7": 8, "8": 2}, "O": {"2": 1, "3": 47, "4": 22}}, "structure_before_relaxing_made_from_the_r2scan_host": {"lattice_angstrom": [[10.481, 0.263, -0.038], [0.264, 10.59, -0.136], [-0.039, -0.135, 10.837]], "positions_angstrom": {"Al1": [2.54, 3.18, 4.39], "Al2": [7.61, 3.88, 3.61], "Al3": [4.09, 4.8, 6.17], "Al4": [2.14, 8.14, 10.09], "Al5": [4.67, 5.15, 3.28], "Al6": [9.76, 1.92, 10.57], "Al7": [1.59, 0.49, 8.94], "Al8": [3.72, 10.26, 3.5], "Al9": [9.7, 6.68, 6.04], "Al10": [6.31, 9.16, 2.06], "Al11": [3.95, 3.42, 10.56], "Al12": [9.69, 4.06, 1.84], "Al13": [10.24, 7.91, 8.89], "Al14": [7.59, 6.3, 1.47], "Al15": [4.96, 1.39, 8.42], "Al16": [0.6, 8.87, 3.81], "Al17": [2.54, 2.82, 7.79], "Al18": [7.03, 5.8, 5.54], "Al19": [2.71, 5.88, 8.88], "Al20": [3.35, 7.82, 2.44], "Al21": [9.65, 8.5, 0.91], "Al22": [8.26, 8.24, 3.76], "Al23": [1.1, 8.61, 6.72], "Al24": [0.82, 0.79, 4.53], "Al25": [1.73, 5.48, 1.15], "Al26": [1.81, 6.0, 4.28], "Al27": [10.05, 3.88, 5.13], "Hf28": [7.59, 8.49, 7.12], "Hf29": [4.67, 6.72, 10.85], "Hf30": [1.92, 1.95, 1.38], "Hf31": [9.55, 1.03, 7.12], "Hf32": [7.17, 3.52, 10.49], "Hf33": [4.58, 7.74, 7.24], "Hf34": [7.5, 0.05, 9.79], "Hf35": [8.48, 0.85, 2.29], "Hf36": [7.74, 6.49, 9.3], "Hf37": [5.11, 1.92, 2.23], "Hf38": [4.42, 10.18, 0.06], "Hf39": [10.28, 4.29, 8.42], "Hf40": [7.05, 3.12, 7.06], "Hf41": [6.4, 0.3, 5.38], "O42": [5.92, 7.19, 5.9], "O43": [7.96, 4.56, 1.71], "O44": [9.86, 8.2, 7.03], "O45": [2.31, 8.97, 3.36], "O46": [3.54, 5.99, 7.27], "O47": [9.78, 6.16, 9.02], "O48": [5.51, 3.45, 0.78], "O49": [1.46, 7.47, 8.39], "O50": [1.8, 4.37, 8.51], "O51": [10.19, 2.38, 1.48], "O52": [0.83, 7.2, 5.14], "O53": [5.82, 8.59, 0.39], "O54": [3.98, 3.45, 3.28], "O55": [5.61, 10.54, 9.31], "O56": [8.08, 6.46, 7.06], "O57": [5.83, 0.27, 1.38], "O58": [9.23, 0.88, 9.25], "O59": [10.29, 5.06, 6.48], "O60": [0.83, 10.07, 7.77], "O61": [8.57, 6.69, 4.64], "O62": [2.51, 3.87, 0.84], "O63": [0.13, 5.12, 1.5], "O64": [9.0, 2.91, 7.6], "O65": [8.76, 10.03, 0.68], "O66": [7.3, 4.57, 8.74], "O67": [1.02, 1.2, 10.51], "O68": [7.99, 1.82, 0.42], "O69": [9.35, 3.62, 10.21], "O70": [10.23, 0.31, 3.19], "O71": [5.78, 4.56, 6.37], "O72": [2.15, 6.3, 10.61], "O73": [7.14, 7.6, 2.54], "O74": [0.38, 8.28, 10.57], "O75": [5.58, 1.7, 6.75], "O76": [7.02, 2.29, 3.01], "O77": [7.91, 10.47, 7.52], "O78": [7.94, 1.5, 5.73], "O79": [4.77, 8.89, 3.0], "O80": [2.9, 8.75, 6.54], "O81": [3.98, 2.82, 8.86], "O82": [4.47, 6.33, 1.99], "O83": [0.94, 2.09, 8.15], "O84": [2.09, 6.49, 2.61], "O85": [7.81, 9.14, 5.25], "O86": [3.59, 5.64, 4.64], "O87": [0.47, 9.8, 5.34], "O88": [3.74, 1.65, 11.16], "O89": [6.23, 7.64, 8.49], "O90": [0.09, 1.95, 5.62], "O91": [8.02, 4.15, 5.43], "O92": [2.73, 9.84, 9.73], "O93": [4.16, 5.06, 9.86], "O94": [9.83, 8.37, 2.75], "O95": [8.5, 8.55, 9.11], "O96": [3.12, 0.86, 7.83], "O97": [5.28, 9.72, 6.41], "O98": [4.96, 0.77, 4.01], "O99": [6.61, 2.11, 9.07], "O100": [3.21, 0.46, 2.07], "O101": [6.57, 5.88, 0.04], "O102": [3.09, 3.32, 6.12], "O103": [1.64, 2.03, 3.42], "O104": [3.3, 8.44, 0.77], "O105": [1.22, 4.37, 4.44], "O106": [2.6, 0.41, 5.05], "O107": [7.59, 10.04, 3.11], "O108": [8.67, 7.14, 0.4], "O109": [3.78, 7.56, 9.22], "O110": [6.33, 5.11, 3.8], "O111": [9.38, 3.67, 3.52], "Zr112": [3.59, 10.35, 6.35]}}, "gap_in_hse06_ev": 5.73, "gap_in_r2scan_ev": 4.53, "levels": [{"charges": "+1/0", "above_valence_edge_in_hse06_ev": 4.74, "below_conduction_edge_in_hse06_ev": 0.99, "above_valence_edge_in_r2scan_ev": 3.86}, {"charges": "0/−1", "above_valence_edge_in_hse06_ev": 5.16, "below_conduction_edge_in_hse06_ev": 0.57, "above_valence_edge_in_r2scan_ev": 4.27}], "vertical_levels": [{"from_charge": "0", "to_charge": "+1", "above_valence_edge_in_hse06_ev": 3.5, "below_conduction_edge_in_hse06_ev": 2.23}, {"from_charge": "−1", "to_charge": "0", "above_valence_edge_in_hse06_ev": 4.2, "below_conduction_edge_in_hse06_ev": 1.53}], "u_by_charge_in_hse06_ev": {"0": 0.42}, "states_in_hse06": [{"charge": "+1", "unpaired_electrons": 0, "lowest_of_the_charges_tried_at_fermi_levels": "below 4.74 eV", "formation_energy_in_r2scan_ev": -2.46, "correction_included_in_hse06_ev": 0.31, "bonds_of_the_added_Zr": "O at 1.98, O at 1.98, O at 2.08, O at 2.08, O at 2.19, O at 2.25 Å", "unpaired_electrons_tried_in_either_method": [0], "starts": {"HSE06": 1, "r²SCAN": 7}, "largest_force_ev_per_angstrom": 0.018, "relaxed_positions_of_atoms_that_moved_over_0.15_angstrom": {"Al15": [5.01, 1.46, 8.6], "Al22": [8.35, 8.08, 3.75], "Hf41": [6.67, 0.13, 5.33], "O42": [5.86, 7.03, 5.88], "O57": [5.78, 0.27, 1.52], "O61": [8.64, 6.54, 4.61], "O75": [5.48, 1.5, 6.83], "O80": [3.08, 8.9, 6.49], "O85": [8.01, 8.97, 5.24], "O96": [3.14, 0.95, 7.99], "O97": [5.68, 9.5, 6.54], "O98": [4.85, 0.46, 4.42], "O103": [1.54, 2.13, 3.36], "O106": [2.44, 0.47, 4.89], "Zr112": [4.04, 10.72, 6.17]}}, {"charge": "0", "unpaired_electrons": 1, "carriers": "on or beside the defect", "lowest_of_the_charges_tried_at_fermi_levels": "above 4.74 eV and below 5.16 eV", "formation_energy_in_r2scan_ev": 1.4, "bonds_of_the_added_Zr": "O at 2.03, O at 2.05, O at 2.11, O at 2.19, O at 2.22, O at 2.27 Å", "atoms_with_most_spin": [{"atom": "Zr112", "spin": 0.45}, {"atom": "Hf41", "spin": 0.2, "from_the_added_atom_angstrom": 2.9, "bonds": "O at 1.97, O at 2.09, O at 2.12, O at 2.18, O at 2.26, O at 2.33, O at 2.62 Å"}], "unpaired_electrons_tried_in_either_method": [1], "starts": {"HSE06": 1, "r²SCAN": 10}, "largest_force_ev_per_angstrom": 0.048, "relaxed_positions_of_atoms_that_moved_over_0.15_angstrom": {"Al8": [3.59, 10.2, 3.42], "Al15": [4.98, 1.46, 8.6], "Al24": [0.7, 0.85, 4.45], "Hf41": [6.59, 0.15, 5.34], "O42": [5.82, 7.02, 5.86], "O75": [5.49, 1.56, 6.85], "O80": [3.07, 8.89, 6.47], "O85": [8.02, 9.01, 5.25], "O96": [3.16, 0.96, 7.99], "O97": [5.73, 9.47, 6.58], "O98": [4.84, 0.61, 4.23], "O103": [1.51, 2.15, 3.34], "O106": [2.42, 0.5, 4.84], "Zr112": [4.13, 10.76, 6.1]}}, {"charge": "−1", "unpaired_electrons": 0, "carriers": "on or beside the defect", "lowest_of_the_charges_tried_at_fermi_levels": "above 5.16 eV", "formation_energy_in_r2scan_ev": 5.67, "correction_included_in_hse06_ev": -0.09, "bonds_of_the_added_Zr": "O at 2.10, O at 2.13, O at 2.14, O at 2.19, O at 2.24, O at 2.25 Å", "other_minima": [{"uncorrected_energy_over_this_in_hse06_ev": -0.07, "unpaired_electrons": 2, "carriers": "some trapped elsewhere in the film"}], "unpaired_electrons_tried_in_either_method": [0, 2], "starts": {"HSE06": 3, "r²SCAN": 16}, "largest_force_ev_per_angstrom": 0.02, "relaxed_positions_of_atoms_that_moved_over_0.15_angstrom": {"Al1": [2.45, 2.91, 4.46], "Al15": [4.96, 1.45, 8.58], "Al23": [1.25, 8.72, 6.75], "Al24": [0.65, 0.83, 4.42], "Hf41": [6.56, 0.16, 5.38], "O44": [10.01, 8.19, 7.02], "O57": [5.77, 0.26, 1.51], "O70": [10.07, 0.29, 3.19], "O75": [5.5, 1.58, 6.85], "O77": [8.06, 10.48, 7.54], "O80": [3.07, 8.89, 6.47], "O81": [4.06, 2.95, 8.9], "O85": [8.1, 9.03, 5.25], "O96": [3.16, 0.98, 8.0], "O97": [5.75, 9.46, 6.65], "O98": [4.86, 0.64, 4.18], "O103": [1.38, 2.15, 3.23], "O106": [2.43, 0.8, 4.81], "Zr112": [4.21, 10.77, 6.05]}}]}